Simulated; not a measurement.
{"formula": "Y2ScZn2", "space_group": "P4/mbm", "property": "magnetic ordering temperature, exchange couplings and magnons", "method": {"name": "r²SCAN linear response, with a classical Monte Carlo", "program": "The DFT code and UppASD 6.0.2"}, "notes": ["The spins are turned slightly, with all the electrons free to relax, and the energy is mapped on E = −Σ J e·e over pairs of unit vectors, so a positive J favours parallel spins.", "The response is on a k-mesh of 325 points, with 212 empty bands and a smearing of 0.1 eV.", "The Curie–Weiss temperature is much rougher than an ordering temperature, and can have the wrong sign where couplings compete.", "A coupling's neighbours are the number of such pairs that an atom of its first site has, on average."], "caution": "Some of these results are doubtful; see the notes after them.", "structure": {"cell": {"a": 7.936, "c": 3.777}, "sites": [["Y", "4g", 0.1712, 0.6712, 0], ["Sc", "2b", 0, 0, 0.5], ["Zn", "4h", 0.3737, 0.8737, 0.5]], "relaxed_in": "r²SCAN", "starting_structure": "a calculated one from the Alexandria database"}, "values": {"neel_temperature_K": 57, "mean_field_temperature_K": 102, "curie_weiss_temperature_K": 40, "model_keeps_the_order": true, "magnon_bandwidth_meV": 194, "fastest_magnon_speed_km_per_s": 29, "slowest_magnon_speed_km_per_s": 21, "mean_spins_with_what_they_induce_μB": {"Sc": 0.57}, "chief_couplings": [{"pair": "Sc–Sc", "distance_Å": 3.78, "neighbours": 2, "spins": "parallel", "J_meV": 10.6}, {"pair": "Sc–Sc", "distance_Å": 5.61, "neighbours": 2, "spins": "opposed", "J_meV": -0.7}, {"pair": "Sc–Sc", "distance_Å": 5.61, "neighbours": 2, "spins": "parallel", "J_meV": 0.2}, {"pair": "Sc–Sc", "distance_Å": 6.76, "neighbours": 4, "spins": "parallel", "J_meV": 0.46}, {"pair": "Sc–Sc", "distance_Å": 6.76, "neighbours": 4, "spins": "opposed", "J_meV": 0.06}, {"pair": "Sc–Sc", "distance_Å": 7.55, "neighbours": 2, "spins": "parallel", "J_meV": -1.4}, {"pair": "Sc–Sc", "distance_Å": 7.94, "neighbours": 4, "spins": "opposed", "J_meV": -1.4}, {"pair": "Sc–Sc", "distance_Å": 8.79, "neighbours": 8, "spins": "opposed", "J_meV": -0.45}]}, "ground_state": {"method": "r²SCAN", "program": "dft", "energy_above_hull_meV_per_atom": 60, "magnetic_order": "antiferromagnetic"}, "notes_on_the_results": {"notes": ["In this calculation it is a metal.", "All of one atom's couplings add up to: Sc +29.4 meV. In such a sum each counts as positive where it favours this order. The model fades them out between 7 and 14 Å, and each sum is of the faded ones, though the chief couplings are given whole. Pairs that the crystal's symmetry relates have different couplings in this order, which no Heisenberg model on a rigid lattice would give. The couplings are therefore averaged for all but the magnons, and then add up to: Sc +26.3 meV. In the model, parallel spins lie 8.0 meV per spin above this order, with the structure held.", "In the model this order is stable against every small turn, so no spiral, canting or other order lies lower.", "Moments this small change their size as they turn, which the model leaves out, so the temperatures may be wrong by a factor of two or more.", "The magnons are from linear spin-wave theory without anisotropy. The higher magnons would be broadened by the electrons' spin flips. The model holds these small moments at a fixed size, so its magnons may be far off.", "The remaining notes are on the crystal's structure and ground state.", "Only some starts reach its moments, and DFT often gives such a metal moments that the real one lacks, so this one's may not be real."]}, "run_times": {"this_property": ["r²SCAN single point (20 atoms, 32 k-points, spin-polarised, light settings): 69 s on 4 vCPUs (Intel Xeon).", "r²SCAN single point with exchange couplings (20 atoms, 325 k-points, spin-polarised): 1.7 h on 32 vCPUs (Intel Xeon).", "UppASD, classical Heisenberg Monte Carlo temperature scan with the model's ground state and spin waves (4 spins and 212 couplings per cell, supercells of some thousands of spins): 31 s on 16 vCPUs (AMD EPYC).", "Together these used 56 vCPU-hours."]}}